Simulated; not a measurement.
{"formula": "RbH2PO4·H2O", "space_group": "P2_1/c", "property": "band gap", "method": {"name": "HSE06, without phonons or spin–orbit coupling, but for the values that name the coupling", "program": "dft"}, "notes": ["Coordinates of k are in the reciprocal axes of the conventional cell."], "values": {"band_gap_eV": 7.18, "gap_type": "indirect", "valence_top_at": "zone-boundary point k = (0.5, 0, 0)", "conduction_bottom_at": "Γ", "least_direct_gap_eV": 7.21, "least_direct_gap_at": "Γ", "band_gap_with_spin_orbit_eV": 7.18}, "structure": {"cell": {"a": 7.151, "b": 7.762, "c": 9.453, "beta": 104.15}, "sites": [["Rb", "4e", 0.1779, 0.2232, 0.0396], ["H", "4e", 0.0642, 0.5162, 0.2148], ["H", "4e", 0.1214, 0.5862, 0.7765], ["H", "4e", 0.3606, 0.6798, 0.4452], ["H", "4e", 0.4261, 0.5061, 0.8305], ["P", "4e", 0.3667, 0.7091, 0.1536], ["O", "4e", 0.0062, 0.5329, 0.7175], ["O", "4e", 0.2035, 0.5855, 0.1018], ["O", "4e", 0.3585, 0.6352, 0.5441], ["O", "4e", 0.3786, 0.7083, 0.8018], ["O", "4e", 0.432, 0.1219, 0.3449]], "relaxed_in": "r²SCAN", "starting_structure": "a calculated one from the Materials Project"}, "ground_state": {"method": "r²SCAN", "program": "dft", "energy_above_hull_meV_per_atom": 5, "band_gap_eV": 6.03, "magnetic_order": "none"}, "notes_on_the_results": {"notes": ["Spin–orbit coupling doesn't change the gap in r²SCAN on this structure, and so is taken not to change HSE06's."], "on_the_method": {"known_error": "In our tests on 19 crystals other than halides to which it gave over 6 eV, HSE06 missed the measured gap, mostly an edge of absorption, by 0.65 eV on average, and was usually too narrow."}}, "run_times": {"this_property": ["HSE06 single point with band energies (44 atoms, 12 k-points, bands at 6 k-points): 48 s on 16 vCPUs (AMD EPYC).", "r²SCAN+SOC single point with band energies (44 atoms, 24 k-points, with a search for the band edges over many further k-points): 30 s on 16 vCPUs (AMD EPYC).", "Together these used 21 vCPU-minutes.", "Of these, the runs added for a study of the band edges with spin–orbit coupling (methods run: r²SCAN+SOC) used 8.0 vCPU-minutes.", "A calculation may also rest on runs that weren't added for it."]}}